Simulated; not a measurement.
{"material": "amorphous SiO₂/largely crystalline HfO₂ with an oxide layer of 50% Tm and 50% Zr", "family": "dipole layers between amorphous silica and largely crystalline hafnia", "design": {"dopant": "Tm", "codopant": "Zr", "share": 50}, "added_cations_1e14_per_cm2": {"Tm": 3.63, "Zr": 3.63}, "method": "Learned potentials made this structure. NEP89 quenched the two films, and PET-MAD relaxed them, and then, with every mass set to 25 u, melted the middle of the stack at 5000 K, held it at 3200 K for 4.5 ps, cooled it to 1400 K in 9 ps and then to 100 K, and relaxed it. r²SCAN in our DFT code at 500 eV (PAW, Γ point, dipole correction) then relaxed it for up to 12 steps, towards 0.12 eV/Å. Atoms tagged 0 stayed where the potentials put them, and those tagged 2 moved as one body. The undoped stacks' and crystalline oxides' values were calculated beforehand in our DFT code, with the same PAW files. A threshold shift is the vacuum step of a blank, which is the same stack with a layer of HfO₂, less this stack's. The learned potential is poor for open 4f shells, so it melted Lu in place of Tm, and only the DFT relaxation tells the two apart. There Tm is trivalent, with its 4f electrons held in the core, so their levels are left out of the gap.", "check_against_measurements": "This method missed its check: for six elements, differences between mean shifts were 0.32 V off, where 0.25 was allowed and predicting no change gives 0.44. That supports a large change's direction, and not its size. The other quantities are unchecked. No measured shift was compared for Tm. No measured shift was compared for Zr.", "limits": "There is no silicon channel, gate metal or fixed charge, and the layer was put at the interface by hand. The potentials have no explicit long-range electrostatics. PET-MAD's energies favour large dipoles more than r²SCAN's do, so it probably exaggerates differences between layers. The slab's free faces can set its gap. The melt's height is fixed by an assumed volume for each oxide, which the added thickness mostly repeats.", "note": "This is one small glass. Its step scatters from glass to glass by 0.6 to 1.2 V, depending on the layer, so only the mean of many is a prediction. A state's shares are as our DFT code divides it among the atoms, and another division would give other shares.", "caution": "Some of these results are doubtful; see the notes after them.", "zero_of_the_shifts": "The blank only adds HfO₂ to HfO₂, which should shift nothing, yet its vacuum step lies 0.26 ± 0.05 V from that of the stack with no layer, for an unknown cause. So the zero of these shifts is unsure by about that much, and those from the blank were mostly more negative than the measured ones. This layer's mean shift is negative from the blank and positive from the stack with no layer, so the calculation doesn't show which way it moves a threshold.", "threshold_shift_of_all_cells_V": {"mean": -0.135, "standard_error": 0.071, "cells": 128, "mean_from_the_stack_with_no_layer": 0.13}, "r2SCAN": {"vacuum_step_hafnia_less_silica_eV": -1.107, "slab_gap_eV": 3.659, "highest_filled_state_shares": {"Si": 0.0, "O": 0.95, "Hf": 0.05, "Tm": 0.0, "Zr": 0.0}, "lowest_empty_state_shares": {"Si": 0.0, "O": 0.44, "Hf": 0.55, "Tm": 0.0, "Zr": 0.0}, "threshold_shift_V": -0.053, "largest_force_left_eV_per_angstrom": 0.533, "dopants": {"Tm": {"effective_coordination_number": 5.14, "oxygen_bond_angstrom": 2.198, "share_of_its_oxygens_on_Si": 0.37, "share_of_its_oxygens_on_Hf": 0.58}, "Zr": {"effective_coordination_number": 5.31, "oxygen_bond_angstrom": 2.098, "share_of_its_oxygens_on_Si": 0.3, "share_of_its_oxygens_on_Hf": 0.55}}, "Si_O_Si_bridges": 43, "oxygens_on_one_Si": 10, "O_O_bonds": 0}, "structure_from_the_learned_potentials": {"cell_angstrom": [10.5, 10.5, 30.0], "elements": "Si Si O O Si O Si O Si Si O O O O O O Si O O Si O O Si O O O O O Si O O O O Si O O Si Si O O Si O Si Si O O Si Si O O O O O O Si O O O O O O O Si O O Si O Si Si O O Si O O O O O O Hf O Hf O O O Hf O O O O O O O Hf O O Hf O O O Hf O Hf Hf Hf Hf O Hf O Hf Hf O Hf O O O O O Hf O O Hf Hf O O Hf Hf O O O O O O O O O Hf Hf O O O Hf O Hf Hf Tm O Tm Zr O Tm Zr O O Tm Zr O O O Zr O O O O O O O", "tags": "0101000011100001110111100100111111100110000111000101011000111001111011102221111221112111112212221111212212212112212121122121211112111222112111121111111111111111111111", "positions_angstrom": [[4.026, 0.804, 6.408], [8.89, 4.399, 10.634], [7.85, 9.579, 5.562], [6.405, 7.6, 10.152], [6.425, 9.243, 6.32], [7.815, 1.216, 8.776], [9.622, 6.257, 6.238], [5.628, 2.714, 9.056], [4.384, 5.144, 11.028], [10.192, 0.842, 13.217], [3.643, 6.552, 10.732], [0.784, 2.546, 5.718], [5.471, 4.987, 5.769], [0.204, 5.222, 5.537], [9.85, 6.064, 7.856], [5.785, 5.148, 10.242], [6.874, 2.068, 9.82], [1.5, 10.476, 10.008], [6.724, 6.075, 7.83], [6.774, 6.172, 9.472], [10.164, 2.419, 13.573], [3.565, 3.925, 10.398], [9.074, 3.673, 13.589], [9.876, 7.841, 5.891], [8.093, 5.905, 5.728], [3.439, 0.66, 11.619], [2.8, 4.302, 5.657], [1.184, 4.244, 7.73], [6.073, 8.134, 11.656], [6.142, 1.242, 11.033], [1.271, 6.408, 9.678], [2.73, 2.17, 9.026], [10.254, 4.249, 9.792], [4.008, 3.201, 9.041], [8.222, 5.757, 10.061], [3.598, 0.368, 7.942], [8.024, 10.09, 8.686], [2.089, 6.959, 11.017], [3.344, 6.462, 16.206], [4.524, 2.376, 6.252], [1.084, 0.961, 6.021], [5.212, 10.276, 5.936], [9.383, 9.387, 6.132], [8.753, 9.41, 11.726], [5.452, 7.124, 12.728], [5.338, 0.931, 13.434], [1.238, 4.073, 6.118], [2.177, 0.593, 8.731], [4.113, 4.438, 7.909], [1.669, 1.052, 18.158], [6.049, 7.687, 5.921], [9.26, 4.454, 12.196], [2.629, 0.649, 5.54], [8.443, 9.493, 10.131], [9.05, 6.232, 15.031], [6.734, 9.429, 7.922], [9.28, 9.691, 7.737], [1.032, 0.646, 7.608], [7.867, 3.158, 10.45], [1.153, 0.224, 12.675], [9.996, 8.586, 12.332], [10.432, 10.447, 5.439], [4.257, 4.004, 6.352], [7.379, 8.834, 12.378], [5.157, 2.384, 15.806], [2.132, 10.201, 11.467], [9.026, 0.485, 12.161], [0.467, 5.274, 8.75], [5.037, 0.426, 11.894], [1.691, 6.324, 12.435], [2.189, 8.585, 11.406], [6.55, 6.152, 6.235], [5.507, 9.677, 23.749], [7.972, 8.258, 22.406], [2.957, 9.801, 23.862], [8.137, 6.527, 13.774], [9.093, 4.802, 18.143], [0.206, 1.118, 21.825], [3.324, 1.849, 17.347], [10.48, 9.828, 23.905], [9.808, 1.254, 23.552], [7.33, 10.224, 16.188], [0.22, 8.058, 21.845], [2.652, 7.982, 14.237], [9.575, 4.592, 23.419], [10.391, 7.136, 15.101], [1.778, 1.806, 15.783], [6.52, 8.216, 18.179], [4.553, 2.711, 18.837], [0.245, 4.682, 21.782], [3.068, 6.458, 23.79], [7.996, 4.406, 22.235], [5.727, 1.385, 19.818], [0.572, 2.917, 23.699], [8.441, 6.284, 23.88], [6.728, 9.862, 22.179], [6.686, 2.988, 20.513], [2.985, 3.736, 16.941], [5.333, 5.016, 21.768], [2.493, 6.25, 18.116], [5.536, 1.202, 21.943], [5.049, 8.623, 19.474], [4.211, 8.14, 23.3], [1.901, 2.913, 22.173], [7.786, 9.905, 18.099], [2.724, 8.167, 21.886], [1.613, 9.864, 22.256], [6.677, 4.458, 17.985], [4.263, 0.954, 23.553], [0.416, 1.221, 19.696], [1.567, 6.355, 20.067], [9.634, 7.933, 23.457], [0.381, 6.344, 23.761], [5.344, 8.284, 21.53], [2.802, 4.706, 21.945], [7.014, 1.37, 18.24], [5.789, 1.644, 24.561], [5.67, 4.544, 19.814], [9.501, 6.391, 19.941], [8.659, 2.864, 24.261], [6.937, 6.232, 22.363], [0.048, 4.614, 19.647], [8.047, 0.774, 22.831], [1.445, 2.931, 20.17], [4.331, 4.841, 23.454], [8.019, 6.524, 18.462], [9.648, 0.348, 18.232], [6.903, 10.048, 20.113], [1.053, 4.863, 17.929], [3.488, 2.918, 23.624], [1.046, 9.818, 20.222], [6.83, 6.236, 20.141], [5.32, 5.249, 14.878], [5.56, 6.67, 23.737], [2.741, 1.049, 22.032], [1.695, 6.368, 22.192], [5.622, 0.283, 15.397], [9.708, 2.437, 16.553], [6.02, 4.197, 24.241], [4.374, 10.434, 19.404], [3.277, 8.602, 16.169], [1.18, 7.758, 17.881], [0.264, 8.012, 19.557], [6.849, 2.711, 23.321], [5.546, 3.296, 13.853], [4.255, 5.518, 18.783], [0.99, 3.809, 15.978], [0.365, 0.618, 16.442], [3.67, 8.102, 18.182], [4.857, 4.569, 16.8], [3.211, 5.959, 13.891], [4.021, 0.076, 16.577], [9.608, 4.653, 14.845], [6.368, 7.104, 14.627], [0.716, 8.527, 14.013], [7.579, 3.197, 13.859], [1.475, 9.484, 15.831], [5.083, 9.388, 11.477], [8.34, 2.949, 17.924], [9.036, 8.334, 18.499], [5.1, 8.82, 15.178], [9.489, 2.744, 19.559], [4.407, 4.681, 12.582], [10.045, 10.447, 14.568], [2.163, 4.546, 14.449], [8.039, 6.523, 16.308]]}, "structure_after_r2SCAN": {"cell_angstrom": [10.5, 10.5, 30.0], "elements": "Si Si O O Si O Si O Si Si O O O O O O Si O O Si O O Si O O O O O Si O O O O Si O O Si Si O O Si O Si Si O O Si Si O O O O O O Si O O O O O O O Si O O Si O Si Si O O Si O O O O O O Hf O Hf O O O Hf O O O O O O O Hf O O Hf O O O Hf O Hf Hf Hf Hf O Hf O Hf Hf O Hf O O O O O Hf O O Hf Hf O O Hf Hf O O O O O O O O O Hf Hf O O O Hf O Hf Hf Tm O Tm Zr O Tm Zr O O Tm Zr O O O Zr O O O O O O O", "tags": "0101000011100001110111100100111111100110000111000101011000111001111011102221111221112111112212221111212212212112212121122121211112111222112111121111111111111111111111", "positions_angstrom": [[4.026, 0.804, 6.408], [8.873, 4.334, 10.617], [7.85, 9.579, 5.562], [6.451, 7.563, 10.195], [6.425, 9.243, 6.32], [7.815, 1.216, 8.776], [9.622, 6.257, 6.238], [5.628, 2.714, 9.056], [4.414, 4.952, 11.093], [10.358, 0.697, 13.159], [3.492, 6.259, 11.407], [0.784, 2.546, 5.718], [5.471, 4.987, 5.769], [0.204, 5.222, 5.537], [9.85, 6.064, 7.856], [5.644, 5.192, 10.111], [6.847, 2.022, 9.828], [1.58, 10.427, 10.014], [6.724, 6.075, 7.83], [6.752, 6.153, 9.462], [10.513, 2.302, 13.443], [3.495, 3.882, 10.377], [9.315, 3.442, 13.509], [9.876, 7.841, 5.891], [8.093, 5.905, 5.728], [3.571, 0.549, 11.62], [2.8, 4.302, 5.657], [1.184, 4.244, 7.73], [6.197, 8.019, 11.74], [6.16, 1.176, 11.062], [1.355, 6.32, 9.712], [2.704, 2.176, 8.976], [10.223, 4.234, 9.752], [3.992, 3.188, 9.022], [8.164, 5.679, 10.08], [3.598, 0.368, 7.942], [8.024, 10.09, 8.686], [1.958, 6.859, 11.17], [3.97, 6.214, 16.035], [4.524, 2.376, 6.252], [1.084, 0.961, 6.021], [5.212, 10.276, 5.936], [9.383, 9.387, 6.132], [8.826, 9.4, 11.694], [5.691, 6.98, 12.847], [5.54, 0.664, 13.501], [1.238, 4.073, 6.118], [2.177, 0.593, 8.731], [4.113, 4.438, 7.909], [2.047, 0.681, 17.885], [6.049, 7.687, 5.921], [9.282, 4.32, 12.161], [2.629, 0.649, 5.54], [8.424, 9.487, 10.121], [9.37, 6.015, 14.949], [6.734, 9.429, 7.922], [9.28, 9.691, 7.737], [1.032, 0.646, 7.608], [7.816, 3.121, 10.474], [1.305, 0.078, 12.654], [10.095, 8.589, 12.196], [10.432, 10.447, 5.439], [4.257, 4.004, 6.352], [7.49, 8.784, 12.404], [5.275, 2.176, 15.727], [2.262, 10.095, 11.441], [9.135, 0.468, 12.124], [0.467, 5.274, 8.75], [5.144, 0.262, 11.96], [1.206, 6.488, 12.524], [2.319, 8.483, 11.347], [6.55, 6.152, 6.235], [6.068, 9.14, 23.476], [8.534, 7.72, 22.133], [3.518, 9.263, 23.589], [8.472, 6.54, 13.76], [9.332, 4.219, 18.235], [0.793, 0.591, 21.58], [3.638, 1.699, 17.088], [11.041, 9.291, 23.632], [10.37, 0.716, 23.279], [7.577, 9.246, 15.875], [0.799, 7.534, 21.586], [2.861, 7.657, 14.207], [10.136, 4.054, 23.146], [10.683, 6.908, 15.163], [2.159, 1.706, 15.609], [7.008, 7.606, 18.029], [4.853, 2.184, 18.814], [0.806, 4.184, 21.523], [3.629, 5.921, 23.517], [8.558, 3.868, 21.962], [6.085, 0.705, 19.474], [1.133, 2.38, 23.426], [9.002, 5.746, 23.607], [7.289, 9.325, 21.906], [7.368, 2.27, 19.827], [3.37, 3.712, 16.952], [5.978, 4.236, 21.531], [3.012, 5.7, 17.871], [6.097, 0.664, 21.67], [5.521, 7.805, 19.323], [4.773, 7.603, 23.027], [2.462, 2.376, 21.9], [8.22, 9.312, 17.802], [3.285, 7.63, 21.613], [2.174, 9.326, 21.983], [7.035, 3.766, 17.694], [4.824, 0.416, 23.28], [0.873, 0.743, 19.459], [2.144, 5.883, 19.776], [10.195, 7.395, 23.184], [0.942, 5.806, 23.488], [5.981, 7.6, 21.352], [3.363, 4.168, 21.672], [7.12, 0.661, 17.634], [6.35, 1.107, 24.288], [6.146, 3.891, 19.536], [10.071, 5.969, 19.749], [9.22, 2.326, 23.988], [7.499, 5.695, 22.089], [0.485, 4.099, 19.427], [8.608, 0.236, 22.558], [1.958, 2.439, 19.904], [4.892, 4.304, 23.181], [8.552, 6.064, 18.35], [9.917, 0.043, 17.979], [7.535, 9.572, 19.84], [1.259, 4.624, 17.656], [4.049, 2.38, 23.35], [1.529, 9.312, 19.929], [7.315, 5.644, 19.926], [5.841, 5.075, 14.684], [6.121, 6.132, 23.464], [3.303, 0.512, 21.758], [2.256, 5.83, 21.919], [5.93, -0.069, 15.491], [10.056, 2.218, 16.464], [6.581, 3.659, 23.968], [4.919, 9.623, 19.576], [3.38, 8.332, 16.184], [1.795, 7.347, 17.504], [0.855, 7.524, 19.234], [7.41, 2.173, 23.048], [5.887, 2.975, 13.729], [4.876, 5.187, 18.64], [1.299, 3.664, 15.688], [0.677, 0.463, 16.233], [4.082, 7.632, 18.064], [5.37, 4.329, 16.551], [3.845, 5.86, 13.873], [4.338, -0.206, 16.693], [9.9, 4.461, 14.684], [6.773, 7.149, 14.763], [0.894, 8.142, 13.816], [7.914, 2.786, 13.919], [1.698, 9.304, 15.632], [5.151, 9.225, 11.557], [8.629, 2.342, 17.951], [9.606, 7.877, 18.225], [5.164, 8.67, 15.048], [9.997, 2.23, 19.471], [4.813, 4.315, 12.506], [10.143, 10.353, 14.518], [2.64, 4.496, 14.272], [8.374, 6.056, 16.252]]}, "notes_on_the_results": {"known_limit": "Where our DFT code holds a lanthanide's 4f shell in the core, it uses pslibrary's PAW files with an added f projector. That projector was set by agreement with VASP, so a repeat in VASP isn't wholly independent. "}, "run_times": ["melt and quench of 2 cells with the learned potential PET-MAD, 64 runs (166 atoms): 2,627 to 6,850 s each on 4 vCPUs (AMD EPYC, Intel Xeon).", "r²SCAN relaxation in our DFT code, 128 runs (166 atoms): 137 to 1,995 s each on 16 vCPUs (AMD EPYC, Intel Xeon).", "HSE06 single point in our DFT code, 4 runs (166 atoms): 693 to 1,357 s each on 16 vCPUs (AMD EPYC, Intel Xeon)."]}